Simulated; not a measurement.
{"formula": "LiMgPO4", "space_group": "Pnma", "property": "the electronic and static permittivities, Born charges and optical vibrations at Γ", "method": {"name": "the dielectric response, starting from the crystal as relaxed in BLYP", "program": "our DFT code", "run_in": "BLYP", "as_run": ["Our DFT code calculated the response to a field and the vibrations at Γ by perturbation theory in BLYP, for the relaxed crystal."], "by_quantity": ["birefringence: BLYP, of the electrons alone, at long wavelengths; in size", "refractive index: BLYP, of the electrons alone, at long wavelengths"], "in_general": "Perturbation theory gives the electronic permittivity and, except in most magnets, the Born charges. Where it can't take the ground state's functional, another stands in. Harmonic vibrations give the ions' part. Against measurements, r²SCAN's electronic permittivity was typically 5% off (HSE06's 2%), at worst 31% high or 66% low, and the top frequency 3%. Across 120 crystals, r²SCAN's static permittivity was typically 4% off below 20, and 21% above. Our DFT code gives the electrons' response and force constants. A repeat uses VASP. Our own scripts take slopes where runs give only forces or Berry phases, impose symmetry and sum rules, find the modes, and apply Gonze and Lee's formulas."}, "notes": ["Our DFT code calculated the response to a field and the vibrations at Γ by perturbation theory in BLYP, for the relaxed crystal."], "structure": {"cell": {"a": 10.325, "b": 6.007, "c": 4.768}, "sites": [["Li", "4a", 0, 0, 0], ["Mg", "4c", 0.2211, 0.25, 0.482], ["P", "4c", 0.4045, 0.25, 0.9177], ["O", "4c", 0.0457, 0.25, 0.6978], ["O", "4c", 0.3975, 0.25, 0.2406], ["O", "8d", 0.1661, 0.5447, 0.2806]], "relaxed_in": "BLYP", "starting_structure": "a measured one from the Crystallography Open Database"}, "values": {"electronic_permittivity": 2.64, "static_permittivity": 9.0, "refractive_index": 1.624, "birefringence": 0.019, "lowest_optical_vibration_at_Γ_in_cm⁻¹": 100, "highest_vibration_at_Γ_without_the_longitudinal_shift_in_cm⁻¹": 1087, "highest_vibration_at_Γ_with_the_longitudinal_shift_in_cm⁻¹": 1123}, "notes_on_the_results": {"notes": ["Electronic permittivity ε∞, with the ions held: 2.61 along a, 2.62 along b and 2.68 along c, with a mean of 2.64. Well below the gap and above the vibrations, the mean gives a refractive index of 1.624, and the birefringence is 0.019.", "Born charges in e, as means over directions: Li +1.10 (principal values +0.79, +1.17 and +1.34), Mg +2.19, P +3.18, O1 −1.59 (principal values −2.18, −1.31 and −1.28), O2 −1.61 (principal values −2.38, −1.23 and −1.20), O3 −1.63 (principal values −2.24, −1.46 and −1.20).", "Static permittivity, with the ions free and the cell held: 8.67 along a, 9.57 along b and 8.84 along c, with a mean of 9.03. Of the 6.39 that the ions add to the mean, 0.93 comes from the vibration at 133 cm⁻¹ (kinetic energy 88% Li and 11% O), 0.79 from that at 213 cm⁻¹ (54% Li, 18% Mg, 17% O and 10% P) and 0.55 from that at 266 cm⁻¹ (57% Mg, 27% O and 12% Li). The polar vibrations' mean frequency, weighted by what each adds and taken over inverse squares, is 225 cm⁻¹.", "Optical vibrations at Γ, without the longitudinal shift, run from 100 to 1087 cm⁻¹, and number 81. The lowest one's kinetic energy is 46% O, 24% P, 19% Li and 11% Mg, and the highest one's 55% O and 43% P. With the field that a long polar wave brings, the highest frequency in any direction is 1123 cm⁻¹."]}, "run_times": {"this_calculation": ["Our DFT code, BLYP DFPT Γ-point phonons, permittivity and Born charges with their ground state (28 atoms, 36 k-points, further k-points of its own for the field's response): 36 s on 16 vCPUs (AMD EPYC)."]}}